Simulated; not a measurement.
{"formula": "Au2HfIn", "space_group": "Fm-3m", "property": "Bader charges", "method": {"name": "r²SCAN, with Bader's analysis of the density", "program": "our DFT code", "known_error": "In our tests on over 100 crystals, our DFT code's and VASP's mean charges of an element differed by 0.01 e in the median, and by about 0.3 e at most, in perchlorates, where our DFT code's match a calculation with all the electrons."}, "notes": ["A Bader charge is not an oxidation state: in a salt it's usually smaller, and in an alloy it also counts how the atoms share the space.", "Our own script averages the atoms' charges, and gives any maximum of the density on a bond between two like atoms of a non-metal or metalloid to those atoms.", "Electrons between the atoms, as in an electride, count as an atom's unless the density has a maximum there.", "The values leave out spin–orbit coupling."], "structure": {"cell": {"a": 6.736}, "sites": [["Au", "8c", 0.25, 0.25, 0.25], ["Hf", "4a", 0, 0, 0], ["In", "4b", 0.5, 0.5, 0.5]], "relaxed_in": "r²SCAN", "starting_structure": "a calculated one from the Materials Project"}, "values": {"mean_charges_e": {"Au": -1.18, "Hf": 1.8, "In": 0.55}, "mean_basin_volumes_Å3": {"Au": 22.8, "Hf": 13.9, "In": 16.9}}, "ground_state": {"method": "r²SCAN", "program": "our DFT code", "energy_above_hull_meV_per_atom": 66, "magnetic_order": "none"}, "run_times": {"this_property": ["Our DFT code, r²SCAN single point with Bader charges (4 atoms, 14×14×14 k-mesh): 7 s on 4 vCPUs (AMD EPYC)."]}}